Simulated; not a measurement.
{"formula": "Ti5Nb", "space_group": "Cmmm", "property": "Bader charges", "method": {"name": "r²SCAN, with Bader's analysis of the density", "program": "our DFT code", "known_error": "In our tests on over 100 crystals, our DFT code's and VASP's mean charges of an element differed by 0.01 e in the median, and by about 0.3 e at most, in perchlorates, where our DFT code's match a calculation with all the electrons."}, "notes": ["Sites are numbered by element in the order of the structure's list, and are given only where an element's atoms differ by 0.05 e or more.", "A Bader charge is not an oxidation state: in a salt it's usually smaller, and in an alloy it also counts how the atoms share the space.", "Our own script averages the atoms' charges, and gives any maximum of the density on a bond between two like atoms of a non-metal or metalloid to those atoms.", "Electrons between the atoms, as in an electride, count as an atom's unless the density has a maximum there."], "caution": "The crystal's structure or ground state is in some doubt; see the notes after the results.", "structure": {"cell": {"a": 4.631, "b": 13.7, "c": 3.349}, "sites": [["Ti", "2a", 0, 0, 0], ["Ti", "4i", 0, 0.3371, 0], ["Ti", "4j", 0, 0.169, 0.5], ["Nb", "2c", 0.5, 0, 0.5]], "relaxed_in": "r²SCAN", "starting_structure": "a calculated one from the Alexandria database"}, "values": {"mean_charges_e": {"Ti": 0.25, "Nb": -1.26}, "charges_of_unlike_sites_e": {"Ti1": 0.46, "Ti2": 0.24, "Ti3": 0.16}, "mean_basin_volumes_Å3": {"Ti": 16.2, "Nb": 25.4}}, "ground_state": {"method": "r²SCAN", "program": "our DFT code", "energy_above_hull_meV_per_atom": 70, "magnetic_order": "antiferromagnetic"}, "notes_on_the_results": {"notes": ["The remaining notes are on the crystal's structure and ground state.", "Only some starts reach its moments, and DFT often gives such a metal moments that the real one lacks, so this one's may not be real.", "In its magnetic order, a distortion shifts atoms by up to 0.02 Å, which is averaged out in the structure that is given."]}, "run_times": {"this_property": ["Our DFT code, r²SCAN single point with Bader charges (12 atoms, 480 k-points, spin-polarised): 96 s on 16 vCPUs (Intel Xeon)."]}}